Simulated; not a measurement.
{"formula": "ScZrAgIn", "space_group": "F-43m", "property": "optical response and colour of a metal", "method": {"name": "r²SCAN", "program": "dft", "known_error": "In our tests on 21 metals, its reflectance near 633 nm missed the measured one by 4 percentage points in the median, but by 19 to 28 in copper, TiN and AuAl₂, and in an earlier test by 38 in VN."}, "notes": ["The spectrum is that of independent particles, without local fields or spin–orbit coupling. The free electrons' damping isn't calculated, but taken as 0.1 eV. The transitions between bands are smeared by 0.1 eV, and their lifetimes, which would smooth peaks and dips, are left out.", "A reflectance is a flat surface's at normal incidence, and the colour is that of its mirror reflection in daylight. They and ε are means over polarisations. The film is free-standing and has that mean ε, and the sunlight is AM1.5G. The sphere is far smaller than the wavelength, and a value for a range is a mean over photon energy.", "r²SCAN puts the filled d bands of Ag too high, so any transitions from them begin too low, in a true metal by some tenths of an eV. These are the figures of the magnetic order that is given, and can change much with that order. The plasma energy and colour can be far off if the moments are false.", "The lowest plasmon is taken as the first energy at which ε₁ rises through zero with an ε₂ under 2, or under 5 if that zero is sharp. The strongest peak of energy loss can lie far higher. Over 8 eV ε₁ often grazes zero, so the plasmon can be many eV wide, and another zero could have counted. Its energy hasn't been tested against measurement.", "The remaining notes are on the crystal's structure and ground state.", "r²SCAN can give a metal moments that are too large, or that the real one lacks, and can choose the wrong order."], "structure": {"cell": {"a": 6.984}, "sites": [["Sc", "4a", 0, 0, 0], ["Zr", "4b", 0.5, 0.5, 0.5], ["Ag", "4c", 0.25, 0.25, 0.25], ["In", "4d", 0.75, 0.75, 0.75]], "relaxed_in": "r²SCAN", "starting_structure": "a calculated one from the Alexandria database"}, "values": {"unscreened_plasma_energy_of_free_electrons_eV": 2.55, "lowest_plasmon_eV": 12.73, "interband_onset_eV": null, "reflectance_percent": {"450 nm": 42, "550 nm": 47, "633 nm": 47, "650 nm": 48}, "permittivity_at_633_nm": {"ε1": 0.85, "ε2": 14}, "interband_ε2": {"0.5 eV": 53, "0.75 eV": 54, "1 eV": 34, "1.25 eV": 26, "1.5 eV": 19, "2 eV": 14, "3 eV": 9.8, "5 eV": 6.9}, "colour_CIELAB": {"L*": 74, "a*": -2, "b*": 4, "C*": 5}, "sunlight_absorbed_by_an_opaque_piece_percent": 47, "daylight_through_a_10_nm_film_percent": 31, "absorption_of_a_small_sphere_in_water_um2_per_um3": {"400 to 700 nm": 19, "700 to 1350 nm": 6.7}, "mean_interband_ε2_from_800_to_2500_nm": 37}, "ground_state": {"method": "r²SCAN", "program": "dft", "energy_above_hull_meV_per_atom": 85, "magnetic_order": "ferromagnetic"}, "notes_on_the_results": {"notes": ["The mean ε₁ first rises through zero at 0.32 eV, but with an ε₂ of 65 that is too damped to count as a plasmon. The lowest zero that is sharp, or has little loss, is the plasmon at 12.73 eV.", "Up to 8 eV, the mean ε₂ of the transitions between bands has local peaks of 63 at 0.6 eV and 9.6 at 6.2 eV. It is already over 1 at 0.3 eV, the lowest energy that is looked at, so no onset is given. A clear window, in which it stays under 1 just above the plasmon, is looked for only where the plasmon lies under 5 eV.", "The absorption of a small sphere of it in water has no strong, clear peak between 0.5 and 5 eV, but rises to 53 μm² per μm³ by 5 eV. The sphere's plasmon needs ε₁ near −3.5 and a small ε₂."]}, "run_times": {"this_property": ["r²SCAN single point with independent-particle optics (4 atoms, 14×14×14 k-mesh, 64 bands, k·p interpolation between the k-points, spin-polarised): 1.8 min on 4 vCPUs (Intel Xeon)."]}}